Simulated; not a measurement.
{"formula": "Nb2Te3", "space_group": "C2/m", "property": "surface energy and work function", "of": {"face": "(2 0 1)", "terminations": ["Nb, with Te at 0.32 Å, half a plane of Te at 1.19 Å and Te at 2.03 Å beneath it as cut", "half a plane of Te, with Nb at 1.49 Å beneath it as cut"]}, "method": {"name": "r²SCAN+rVV10 on a slab", "program": "dft", "known_error": "In our r²SCAN tests, work functions were 0.2 eV too low on average and up to 0.7 (37 faces of 16 crystals), and five elements' mean surface energies within 21% of measurement; compounds' are untested."}, "notes": ["The surface stress is rough: in our test on one face of a metal, it went from 0.8 to 1.9 N/m with the mesh and the thickness.", "The cut isn't flat, but goes round some atoms.", "The slab's two sides differ, so its energy and stress are their means, and any pair of numbers is in the order of the terminations.", "The slab is bare and stoichiometric. A learned potential (PET-OMat) chose its cut and starting positions, from which r²SCAN+rVV10 relaxed it, with its middle held. A reconstruction may have been missed, and no other thickness was tried.", "The values leave out spin–orbit coupling."], "structure": {"cell": {"a": 15.147, "b": 3.696, "c": 10.548, "beta": 122.98}, "sites": [["Nb", "4i", 0.1683, 0, 0.3835], ["Nb", "4i", 0.2565, 0, 0.1268], ["Te", "4i", 0.0899, 0, 0.8246], ["Te", "4i", 0.3728, 0, 0.458], ["Te", "4i", 0.376, 0, 0.8478]], "relaxed_in": "r²SCAN+rVV10", "starting_structure": "a calculated one from the Materials Project", "slab": {"atoms": 30, "thickness_A": 12.6, "surface_cell": {"a": 3.7, "b": 16.09, "gamma": 83.4}}}, "values": {"mean_surface_energy_J_per_m2": 0.62, "work_function_eV": [3.9, 4.89], "mean_tensile_surface_stress_averaged_over_directions_N_per_m": 0.8, "outer_atoms_move_out_from_slab_middle_A": [{"Nb": -0.06}, {"Te": -0.09}]}, "ground_state": {"method": "r²SCAN+rVV10", "program": "dft", "energy_above_hull_meV_per_atom": 19, "magnetic_order": "none"}, "notes_on_the_results": {"notes": ["The cut breaks 10.2 Nb–Te (2.84 to 3.28 Å) bonds per nm², besides 1.7 Te–Te (3.36 Å) contacts, for the two new faces together."]}, "run_times": {"this_property": ["The learned potential PET-OMat, first guess at the structure, which DFT may not use (10 atoms): 10 s on 4 vCPUs (AMD EPYC).", "The learned potential PET-OMat, screening and relaxations of candidate slabs, 3 runs (at most 112 atoms): from 76 s (1 face) to 3.8 min (15 faces) on 16 vCPUs, summing to 6.6 min.", "r²SCAN+rVV10 relaxation in a fixed cell, 4 runs (30 atoms, cell with vacuum): from 6.4 min (40 k-points, 4 steps) to 14 min (20 k-points, 7 steps) on 16 vCPUs, summing to 39 min.", "r²SCAN+rVV10 single point, 7 runs: from 39 s (10 atoms, 960 k-points) to 4.1 min (30 atoms, 60 k-points, cell with vacuum) on 16 vCPUs (AMD EPYC), summing to 13 min.", "Together these used 16 vCPU-hours.", "These runs were for 4 cuts of its faces together."]}}